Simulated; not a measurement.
{"formula": "Bi2Pd2O7", "space_group": "Fd-3m", "property": "refractive index and optical absorption", "method": {"name": "r²SCAN by independent particles, moved to HSE06's gap, without excitons, local fields, phonons or spin–orbit coupling", "program": "dft", "known_error": "In our tests on 54 crystals with direct gaps over 1.2 eV, it missed the refractive index measured below the gap by 3% on average, while Abbe numbers were about a quarter too high, and absorption near the edge was often only half the measured."}, "notes": ["The onsets share the error of HSE06's gap. We have no test on such crystals, and in our tests on nine compounds of Pd, Pt or Ir without moments, none an oxide, fluoride or chloride, HSE06 missed the measured gap by 0.3 eV on average, either way."], "caution": "Some of these results are doubtful; see the notes after them.", "structure": {"origin_choice": 2, "cell": {"a": 10.387}, "sites": [["Bi", "16c", 0, 0, 0], ["Pd", "16d", 0.5, 0.5, 0.5], ["O", "8a", 0.125, 0.125, 0.125], ["O", "48f", 0.4192, 0.125, 0.125]], "relaxed_in": "r²SCAN", "starting_structure": "a calculated one from the Alexandria database"}, "values": {"refractive_index_at_long_wavelengths": 2.98, "electronic_permittivity": 8.89, "refractive_index_at_589_nm": 3.47, "abbe_number": null, "onset_of_direct_absorption_at_1_per_μm_eV": 1.84, "onset_above_band_gap_eV": 0.21, "onset_of_direct_absorption_at_10_per_μm_eV": 2.32, "direct_absorption_at_589_nm_per_μm": 3.6, "efficiency_of_an_ideal_solar_cell_0.5_μm_thick_by_direct_absorption_percent": 24.2}, "ground_state": {"method": "r²SCAN", "program": "dft", "energy_above_hull_meV_per_atom": 27, "magnetic_order": "none"}, "notes_on_the_results": {"notes": ["Every transition is moved up by 0.97 eV, which makes the least direct gap 1.63 eV, as in HSE06. That is also its band gap.", "The transition across r²SCAN's least direct gap, at Γ, is forbidden or nearly so: its Kane energy 2|p|²/m is under 0.01 eV. The first transition at that point whose mean Kane energy is 1 eV or more lies 1.94 eV higher.", "Up to 9 eV, the mean ε₂, smoothed, has 5 peaks, of which the lowest in energy and the most prominent are 3.9 at 2.4 eV, 9.8 at 3.5 eV, 17 at 4.2 eV and 8.4 at 7.2 eV.", "Light of 589 nm lies above the direct gap, so the index there is the real part of a complex one, which we haven't tested and which can change fast with the wavelength. The index doesn't rise from 656 nm to 486, where it is 3.43 and 3.27, so it has no Abbe number.", "Sunlight (AM1.5G) offers 24.7 mA/cm² above the band gap of 1.63 eV, of which a film 500 nm thick on a mirror, with no reflection at its front, absorbs 19.9. With only the radiative loss of a perfect absorber with that gap, a film's efficiency would be 24.2%. That is as uncertain as the absorption near the edge.", "The shift exceeds the gap that it corrects, so the strength of the absorption near the edge is uncertain. If p, d or f levels of Bi form a band edge, spin–orbit coupling mixes them, which can brighten a weak or forbidden transition, though not one that parity forbids.", "Spin–orbit coupling, which is left out, narrows the least direct gap by 0.11 eV, and may move the onsets by as much.", "The remaining notes are on the crystal's structure and ground state.", "In our tests on compounds of Rh, Ir, Pd, Pt or Au with oxygen or a halogen, so narrow a gap in r²SCAN was typically 45 to 65% narrower than HSE06's, which may itself be too wide."]}, "run_times": {"this_property": ["HSE06 single point (22 atoms, 4×4×4 k-mesh): 34 s on 16 vCPUs (AMD EPYC).", "r²SCAN single point with independent-particle optics, 2 runs (22 atoms, 5×5×5 k-mesh): 15 s (1 k-point for the optics, 48 empty bands) and 4.0 min (83 empty bands) on 4 vCPUs (AMD EPYC).", "Together these used 26 vCPU-minutes."]}}